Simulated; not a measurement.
{"film": "amorphous In–Ga–Zn oxide (In:Ga:Zn = 4:1:1)", "defect": "one H in an oxygen vacancy", "method": "Plane-wave PAW DFT in VASP 6.6.1, with the potentials In_d, Ga_d_GW, Zn, O and H, at 450 eV, in a periodic amorphous cell of about 72 metal atoms, made self-consistent at the one k-point (¼, ¼, ¼). Each run begins with a rough one in PBEsol, which in a charged cell gives a BRMIX warning, as it starts from neutral atoms. Every run is a single point at a structure that r²SCAN relaxed in our DFT code, in a cell that a learned potential had quenched. A defect's structure is a minimum from a search about one site. It needn't be the lowest there, nor its charge the stable one. The cell has one defect for about 100 O, and a uniform background cancels any charge. Its O are matched to the perfect film's by the least movement, which also names any vacant site, and a distance from the defect is from the nearest of that site and its H. r²SCAN and LAK are meta-GGAs, and HSE06 is a screened hybrid. A hyperfine coupling, as ESR or ENDOR sees it, is between the cell's one unpaired electron and a nucleus, with the atoms at rest, scalar relativity and no spin–orbit coupling. It has an isotropic (Fermi contact) part and a dipolar one, and its principal values include both. The core's polarisation is included for O, and left out for the metals. The nuclear g-factors are 5.586 for ¹H, −0.758 for ¹⁷O, 1.231 for ¹¹⁵In, 1.344 for ⁶⁹Ga and 0.350 for ⁶⁷Zn, from PySCF's table. An atom's spin is that within its own sphere, so the atoms' spins add up to less than one, and H's small sphere holds only about 37% of a neutral H atom's. The spread is the share of the atoms over which the spin lies, by the participation ratio of their spins' sizes. The pattern's standard deviation is that in field of all the ESR lines together, resolved splittings included, from the couplings of all the cell's In, Ga and H, taken as those isotopes, over all directions, at a g of 2 and in a much greater field. It isn't one line's width, and where one nucleus gives most of it, ESR may see separate lines. In, Ga and Zn count as bonded to O within 2.65, 2.35 and 2.5 Å, and to H within 2.45, 2.2 and 2.25, and H to O within 1.3.", "film's_making": "The film is modelled by 7 cubic, periodic and stoichiometric cells of 174 atoms, with no surface and no hydrogen of their own. A learned potential cooled each from a melt, at 10 K/ps from 1,900 to 700 K, at no pressure. 1 more of this film's cells was dropped for beginning to crystallise. r²SCAN relaxed the cells to zero pressure, though a cube keeps a shear stress of about 1 GPa, and aged them: it put a vacancy (neutral, and +2) or a proton at each O, or a hydride beside each metal atom, relaxed, undid that and relaxed again, and kept any form that was over 0.04 eV lower with no O–O or metal–metal bond. A wider search can still find lower ones. A sputtered or ALD film isn't made so, and its structure may differ.", "known_errors": "Such a form is almost never the stable one, and many sites have none. Of about 2,100, 99% lay over the mean of the two neighbouring charges in HSE06, and a neutral H atom by 1.7 to 3.2 eV. In eight small radicals in r²SCAN, each element's largest principal values were on average within 3% of those of PySCF with all electrons. In another, whose spin lies in a p orbital of O, r²SCAN's isotropic part there was 50% too large, and HSE06's 4%. At a Zn with spin in its d shell, the core's term that is left out can exceed the isotropic coupling. In six defects' cells in r²SCAN, four k-points moved the largest isotropic coupling by at most 3%, though in three the gap closed, so a larger cell, which wasn't tried, might not hold the electron so. LAK's and HSE06's values are at r²SCAN's structure, and would differ at their own. No second code has repeated a film.", "lab_check": "Against the largest principal values at ten nuclei, of interstitial Zn in ZnSe, H in CaF₂, muonium in MgO and the radicals ZnH, GaO and InO, HSE06's median miss was 5%, with eight within 30%, which passes our bars of 15% and three quarters. r²SCAN's was 5%, and LAK's 6%. But the only Ga and In among them, in GaO and InO, were 46 and 68% too small in HSE06, 30 and 44% in r²SCAN, and 10 and 12% in LAK. We found no measured coupling of a vacancy, or in a film.", "series": "Hyperfine couplings: single H atoms in oxygen vacancies in amorphous In–Ga–Zn oxide (In:Ga:Zn = 4:1:1)", "cell": {"name": "cell 4, site 168", "atoms_with_no_defect": "In48 Ga12 Zn12 O102", "side_Å": 13.05, "film's_density_g/cm³": 6.37}, "charge": "0", "hydrogen_is": "H on metal", "metals_about_the_vacant_site_in_the_perfect_film": "In2GaZn", "atoms_within_4_Å_of_the_defect_or_described_below,_by_their_numbers_in_this_cell,_xyz_in_Å": "the vacant site: 0.79 1.73 2.97; H 173: 0.00 0.00 0.00; Zn 70: -1.17 0.14 -1.30; Ga 50: 1.24 -1.30 0.12; Zn 60: 2.32 0.89 2.16; In 0: -0.24 1.97 1.34; O 146: -0.73 0.25 2.43; In 38: -1.60 -1.43 1.23; O 72: 2.50 0.14 0.27; O 126: -1.67 1.99 -0.22; O 96: 1.23 -1.57 -1.69; O 120: -1.59 -1.80 -1.08; O 168: 0.28 -2.30 1.32; Zn 67: 0.76 4.29 3.72; In 2: 0.26 -0.69 4.05; O 92: -1.09 3.65 2.22; O 85: 2.16 -0.74 3.09; O 136: -0.40 1.29 -2.60; O 164: -0.71 3.67 4.75; O 140: 3.96 1.85 2.17; In 21: 2.53 1.90 -0.89; O 171: 1.00 3.15 -0.18; In 8: -0.82 2.12 6.06; O 139: -3.45 -0.56 0.65; Ga 49: -2.36 3.27 3.63; O 100: -0.76 0.09 5.74; O 109: 1.50 5.27 2.29; O 138: 1.82 -0.51 5.75; In 40: -0.63 3.24 -1.75; In 10: -0.35 -2.68 -2.64; O 80: 2.71 -2.56 0.63; O 121: -3.18 0.32 -2.03; O 90: 3.85 2.37 5.17; In 1: 2.13 -0.70 -3.25; In 42: -3.69 1.49 -0.24; In 47: 4.23 -1.15 0.05", "about_this_form": ["A wider search in r²SCAN has since found a lower form at this site and charge.", "In r²SCAN this form's highest filled level lies over the conduction edge or within 0.3 eV of it, so in a larger cell the band may take its electrons."], "electrons": "one more than O²⁻, OH⁻, H⁻ and H₂ need", "spin's_spread": {"r²SCAN": 0.06, "LAK": 0.056, "HSE06": 0.049}, "atom_with_the_most_spin_in_its_sphere": {"r²SCAN": "Zn 60", "LAK": "Zn 60", "HSE06": "In 0"}, "nuclei,_which_are_any_H_and_the_atoms_with_the_most_spin_or_contact_density": [{"nucleus": "¹H of atom 173", "neighbours_(and_how_many_O_each_metal_has)": "Zn at 1.75 Å (4 O), Ga at 1.80 Å (4 O), In at 2.40 Å (4 O); nearest O at 2.52 and 2.55 Å", "spin_in_s,_p_and_d": {"r²SCAN": "0.010 0.000 0.000", "LAK": "0.008 0.000 0.000", "HSE06": "0.009 0.000 0.000"}, "isotropic_coupling_MHz": {"r²SCAN": 39.1, "LAK": 31.6, "HSE06": 33.0}, "principal_values_MHz": {"r²SCAN": [37.6, 37.8, 41.9], "LAK": [30.0, 30.2, 34.6], "HSE06": [31.2, 31.5, 36.4]}}, {"nucleus": "¹¹⁵In of atom 0", "neighbours": "O at 2.07, 2.11, 2.12 and 2.29 Å; H at 2.40 Å; nearest metal Zn at 2.90 Å", "from_the_defect_Å": 1.94, "in_the_perfect_film": "O at 2.10, 2.11, 2.11, 2.15 and 2.22 Å; nearest metal Zn at 3.03 Å", "moved_from_there_Å": 0.23, "spin_in_s,_p_and_d": {"r²SCAN": "0.049 0.041 0.011", "LAK": "0.052 0.047 0.009", "HSE06": "0.062 0.044 0.012"}, "isotropic_coupling_MHz": {"r²SCAN": 1502, "LAK": 1493, "HSE06": 1728}, "principal_values_MHz": {"r²SCAN": [1450, 1452, 1604], "LAK": [1434, 1437, 1608], "HSE06": [1669, 1671, 1844]}}, {"nucleus": "⁶⁷Zn of atom 60", "neighbours": "O at 1.88, 1.90 and 2.05 Å; nearest metal In at 2.90 Å", "from_the_defect_Å": 1.92, "in_the_perfect_film": "O at 1.87, 1.95, 1.96 and 2.09 Å; nearest metal In at 2.94 Å", "moved_from_there_Å": 0.12, "spin_in_s,_p_and_d": {"r²SCAN": "0.046 0.050 0.008", "LAK": "0.050 0.055 0.007", "HSE06": "0.049 0.051 0.008"}, "isotropic_coupling_MHz": {"r²SCAN": 209, "LAK": 216, "HSE06": 213}, "principal_values_MHz": {"r²SCAN": [198, 202, 227], "LAK": [203, 208, 236], "HSE06": [202, 205, 232]}}, {"nucleus": "¹⁷O of atom 146", "neighbours_(and_how_many_O_each_metal_has)": "In at 2.11 Å (4 O), In at 2.11 Å (5 O), In at 2.24 Å (5 O)", "from_the_defect_Å": 2.19, "in_the_perfect_film": "Ga at 1.98 Å (6 O), Zn at 2.05 Å (5 O), In at 2.11 Å (5 O), In at 2.21 Å (6 O)", "moved_from_there_Å": 1.94, "spin_in_s,_p_and_d": {"r²SCAN": "0.006 0.093 0.000", "LAK": "0.007 0.095 0.000", "HSE06": "0.007 0.097 0.000"}, "isotropic_coupling_MHz": {"r²SCAN": -55.1, "LAK": -60.0, "HSE06": -58.8}, "principal_values_MHz": {"r²SCAN": [-37.0, -37.4, -91.0], "LAK": [-42.8, -43.4, -93.9], "HSE06": [-39.2, -39.8, -97.4]}}, {"nucleus": "¹⁷O of atom 171", "neighbours_(and_how_many_O_each_metal_has)": "In at 2.10 Å (4 O), Zn at 2.13 Å (5 O), In at 2.27 Å (6 O), In at 2.29 Å (4 O)", "from_the_defect_Å": 3.31, "in_the_perfect_film": "In at 2.09 Å (4 O), Zn at 2.22 Å (5 O), In at 2.22 Å (5 O), In at 2.28 Å (6 O)", "moved_from_there_Å": 0.07, "spin_in_s,_p_and_d": {"r²SCAN": "0.007 0.049 0.000", "LAK": "0.007 0.053 0.000", "HSE06": "0.008 0.049 0.000"}, "isotropic_coupling_MHz": {"r²SCAN": -63.8, "LAK": -64.4, "HSE06": -69.1}, "principal_values_MHz": {"r²SCAN": [-54.4, -54.6, -82.4], "LAK": [-55.0, -55.3, -83.0], "HSE06": [-59.0, -59.2, -89.2]}}, {"nucleus": "¹¹⁵In of atom 38", "neighbours": "O at 2.07, 2.08, 2.12, 2.24 and 2.34 Å; nearest metal Zn at 3.00 Å", "from_the_defect_Å": 2.47, "in_the_perfect_film": "O at 2.07, 2.15, 2.16, 2.21, 2.33 and 2.38 Å; nearest metal Ga at 3.02 Å", "moved_from_there_Å": 0.29, "spin_in_s,_p_and_d": {"r²SCAN": "0.002 0.002 0.001", "LAK": "0.002 0.002 0.001", "HSE06": "0.002 0.002 0.001"}, "isotropic_coupling_MHz": {"r²SCAN": 57.2, "LAK": 49.2, "HSE06": 44.6}, "principal_values_MHz": {"r²SCAN": [53.5, 54.2, 63.9], "LAK": [45.4, 46.1, 56.2], "HSE06": [40.7, 41.5, 51.5]}}, {"nucleus": "¹¹⁵In of atom 47", "neighbours": "O at 2.04, 2.08, 2.15, 2.17 and 2.19 Å; nearest metal Ga at 2.99 Å", "from_the_defect_Å": 4.38, "in_the_perfect_film": "O at 2.08, 2.09, 2.15, 2.15 and 2.19 Å; nearest metal Ga at 3.02 Å", "moved_from_there_Å": 0.11, "spin_in_s,_p_and_d": {"r²SCAN": "0.002 0.001 0.000", "LAK": "0.002 0.001 0.000", "HSE06": "0.002 0.001 0.000"}, "isotropic_coupling_MHz": {"r²SCAN": 67.7, "LAK": 54.9, "HSE06": 57.8}, "principal_values_MHz": {"r²SCAN": [66.4, 66.6, 70.1], "LAK": [53.5, 53.7, 57.5], "HSE06": [56.4, 56.6, 60.4]}}], "ESR_pattern's_standard_deviation_mT": {"whole": {"r²SCAN": 155.1, "LAK": 153.9, "HSE06": 177.9}, "without_the_nucleus_that_adds_most": {"r²SCAN": 15.8, "LAK": 11.9, "HSE06": 11.5}}, "run_times": ["r²SCAN single point with spin, and hyperfine couplings, in VASP (174 atoms): 3,345 s on 16 vCPUs (AMD EPYC).", "LAK single point with spin, and hyperfine couplings, in VASP (174 atoms): 1,939 s on 16 vCPUs (AMD EPYC).", "HSE06 single point with spin, and hyperfine couplings, in VASP (174 atoms): 5,017 s on 32 vCPUs (AMD EPYC)."]}